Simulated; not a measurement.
{"series": "Guests on O's site in CeO2 (Fm-3m)", "what_changes": "the guest", "about": "These values are gathered from the members' own records, and the series may have further members that aren't given here. A pair of members is compared in the methods that have both. The methods disagree on it if two put it in opposite orders, each by more than any stated margin, and it's otherwise too close to tell if one is within that margin. Signs are counted likewise. A percentage is null where the mean size is within the margin. Agreement between methods doesn't show that they're right.", "quantities": [{"quantity": "the donor level, at which it stops being positive, in eV below the conduction-band bottom", "methods_and_checks": ["Each member is one guest atom in a supercell at one k-point, corrected for the cell's size, and usually by a larger cell in r²SCAN, which in narrow gaps has four. With VASP its structures were searched for in PBEsol and relaxed in r²SCAN, with rVV10 where that is named. The hybrids HSE06 and DD-RSH-CAM, in our DFT code, start mainly from those and from each other's, and r²SCAN's levels are set against HSE06's band edges, so the three aren't independent. Spin–orbit coupling is left out. Where an element has several sites, members may be on different ones. A value that isn't settled is left out, and the members' own records have further doubts. On 104 measured levels r²SCAN was 14% of the gap off on average, which passed our mark. It missed on 3d metals on a site and in Ge. On 105 measured levels HSE06 was 13% of the gap off on average, which passed our mark. It missed on 3d metals on a site, on interstitials and in Ge. On 98 measured levels DD-RSH-CAM was 16% of the gap off on average, which passed our mark. It missed on 3d metals on a site, on interstitials, in Ge, on single acceptors, on interstitial hydrogen and on 3d metals. The tests of the method as it's run here weren't blind: the calculation, and our rules for which values count, were refined after results on those cases had been seen, though nothing was fitted to them. In earlier blind tests against measurement, all three passed our mark on hydrogen and missed it on single donors, and r²SCAN passed it on 3d metals and missed it on single acceptors. A level in the gap is never negative, so the tally of signs says nothing here."], "members": [{"member": "H", "note": "None is counted, though there may be one, in r²SCAN. It isn't settled in HSE06 and DD-RSH-CAM."}, {"member": "B", "note": "None is counted, though there may be one, in r²SCAN. It isn't settled in HSE06 and DD-RSH-CAM. It has no larger supercell."}, {"member": "C", "note": "It is (+1/−2) in DD-RSH-CAM. It isn't settled in r²SCAN and HSE06.", "DD-RSH-CAM": 1.58}, {"member": "F", "note": "It rests on a trapped carrier's orbital in r²SCAN.", "r²SCAN": 0.45, "HSE06": 0.64, "DD-RSH-CAM": 1.71}, {"member": "Si", "note": "None is counted, though there may be one, in r²SCAN. It isn't settled in HSE06 and DD-RSH-CAM."}, {"member": "P", "note": "It is (+3/−1) in r²SCAN. It is (+5/−1) in DD-RSH-CAM. It isn't settled in HSE06.", "r²SCAN": 0.78, "DD-RSH-CAM": 1.54}, {"member": "Cl", "note": "None is counted, though there may be one, in r²SCAN. It isn't settled in HSE06 and DD-RSH-CAM."}, {"member": "As", "note": "It is (+1/−1) in each method.", "r²SCAN": 0.94, "HSE06": 0.71, "DD-RSH-CAM": 1.8}, {"member": "Se", "note": "It is (+6/0) in each method.", "r²SCAN": 1.71, "HSE06": 1.44, "DD-RSH-CAM": 2.54}], "agreement": {"margin": 0.05, "all methods": {"on_each_member's_sign": {"agree": 4, "disagree": 0}, "on_each_pair's_order": {"agree": 5, "disagree": 1}}, "r²SCAN against DD-RSH-CAM": {"on_each_member's_sign": {"agree": 4, "disagree": 0}, "on_each_pair's_order": {"agree": 5, "disagree": 1}, "mean_difference": -0.927, "mean_absolute_difference_as_percent_of_the_mean_size": 48.9, "mean_absolute_difference_in_changes_between_members_as_percent_of_their_mean_size": 49.5}, "HSE06 against DD-RSH-CAM": {"on_each_member's_sign": {"agree": 3, "disagree": 0}, "on_each_pair's_order": {"agree": 3, "disagree": 0}, "mean_difference": -1.09, "mean_absolute_difference_as_percent_of_the_mean_size": 53.9, "mean_absolute_difference_in_changes_between_members_as_percent_of_their_mean_size": 3.6}}}, {"quantity": "the acceptor level, at which it turns negative, in eV above the valence-band top", "methods_and_checks": ["Each member is one guest atom in a supercell at one k-point, corrected for the cell's size, and usually by a larger cell in r²SCAN, which in narrow gaps has four. With VASP its structures were searched for in PBEsol and relaxed in r²SCAN, with rVV10 where that is named. The hybrids HSE06 and DD-RSH-CAM, in our DFT code, start mainly from those and from each other's, and r²SCAN's levels are set against HSE06's band edges, so the three aren't independent. Spin–orbit coupling is left out. Where an element has several sites, members may be on different ones. A value that isn't settled is left out, and the members' own records have further doubts. On 104 measured levels r²SCAN was 14% of the gap off on average, which passed our mark. It missed on 3d metals on a site and in Ge. On 105 measured levels HSE06 was 13% of the gap off on average, which passed our mark. It missed on 3d metals on a site, on interstitials and in Ge. On 98 measured levels DD-RSH-CAM was 16% of the gap off on average, which passed our mark. It missed on 3d metals on a site, on interstitials, in Ge, on single acceptors, on interstitial hydrogen and on 3d metals. The tests of the method as it's run here weren't blind: the calculation, and our rules for which values count, were refined after results on those cases had been seen, though nothing was fitted to them. In earlier blind tests against measurement, all three passed our mark on hydrogen and missed it on single donors, and r²SCAN passed it on 3d metals and missed it on single acceptors. A level in the gap is never negative, so the tally of signs says nothing here."], "members": [{"member": "H", "note": "None is counted, though there may be one, in r²SCAN. It isn't settled in HSE06 and DD-RSH-CAM."}, {"member": "B", "note": "None is counted, though there may be one, in r²SCAN. It isn't settled in HSE06 and DD-RSH-CAM. It has no larger supercell."}, {"member": "C", "note": "It is (+1/−2) in DD-RSH-CAM. It isn't settled in r²SCAN and HSE06.", "DD-RSH-CAM": 3.55}, {"member": "F", "note": "None is counted, though there may be one, in each method."}, {"member": "Si", "note": "None is counted, though there may be one, in r²SCAN. It isn't settled in HSE06 and DD-RSH-CAM."}, {"member": "P", "note": "It is (+3/−1) in r²SCAN. It is (+5/−1) in DD-RSH-CAM. It isn't settled in HSE06.", "r²SCAN": 2.85, "DD-RSH-CAM": 3.6}, {"member": "Cl", "note": "None is counted, though there may be one, in r²SCAN. It isn't settled in HSE06 and DD-RSH-CAM."}, {"member": "As", "note": "It is (+1/−1) in each method.", "r²SCAN": 2.69, "HSE06": 2.92, "DD-RSH-CAM": 3.33}, {"member": "Se", "note": "None is counted, though there may be one, in each method."}], "agreement": {"margin": 0.05, "all methods": {"on_each_member's_sign": {"agree": 2, "disagree": 0}, "on_each_pair's_order": {"agree": 1, "disagree": 0}}, "r²SCAN against DD-RSH-CAM": {"on_each_member's_sign": {"agree": 2, "disagree": 0}, "on_each_pair's_order": {"agree": 1, "disagree": 0}, "mean_difference": -0.695, "mean_absolute_difference_as_percent_of_the_mean_size": 20.1, "mean_absolute_difference_in_changes_between_members_as_percent_of_their_mean_size": 40.7}}}, {"quantity": "formation energy from the elements at 0 K, with the Fermi level in mid-gap, in eV", "methods_and_checks": ["The guest comes from its element at 0 K, and any atom that it replaces returns to its own, so no compound limits their chemical potentials. The Fermi level is in the middle of HSE06's gap, and each method has its own lowest charge there. The elements have r²SCAN's structures and magnetic orders in each method, but for weak moments and moves worth under 0.05 eV, and any change that r²SCAN found in a larger supercell is added in each. Unless it's noted otherwise, the r²SCAN and rev-vdW-DF2 values are VASP's, shifted by our DFT code's difference from it on single points in r²SCAN. The HSE06 value comes from the same code and supercells as its levels, with no dispersion forces. The rev-vdW-DF2 value comes from single points in VASP on r²SCAN's structures and spins, at each charge within 0.5 eV of the lowest in r²SCAN. HSE06's and rev-vdW-DF2's formation energies haven't been checked against measurements."], "members": [{"member": "H", "note": "The shift of VASP's values is 0.20 eV downwards.", "r²SCAN": 1.33, "HSE06": 0.38, "rev-vdW-DF2": 1.9}, {"member": "B", "note": "The shift of VASP's values is 0.33 eV downwards. It has no larger supercell.", "r²SCAN": -1.03, "HSE06": -2.59, "rev-vdW-DF2": -0.03}, {"member": "C", "note": "The shift of VASP's values is 0.52 eV downwards.", "r²SCAN": 2.59, "HSE06": 0.7, "rev-vdW-DF2": 3.54}, {"member": "F", "r²SCAN": -2.17, "HSE06": -2.35, "rev-vdW-DF2": -1.8}, {"member": "Si", "note": "The shift of VASP's values is 0.39 eV downwards.", "r²SCAN": -1.65, "HSE06": -3.52, "rev-vdW-DF2": -0.3}, {"member": "P", "note": "The shift of VASP's values is 0.38 eV downwards.", "r²SCAN": 0.48, "HSE06": -1.7, "rev-vdW-DF2": 2.06}, {"member": "Cl", "r²SCAN": 2.48, "HSE06": 2.05, "rev-vdW-DF2": 2.56}, {"member": "As", "note": "The shift of VASP's values is 0.29 eV downwards.", "r²SCAN": 4.28, "HSE06": 2.85, "rev-vdW-DF2": 4.97}], "agreement": {"margin": 0.1, "all methods": {"on_each_member's_sign": {"agree": 6, "disagree": 1, "too_close_to_tell": 1}, "on_each_pair's_order": {"agree": 24, "disagree": 4}}, "HSE06 against r²SCAN": {"on_each_member's_sign": {"agree": 7, "disagree": 1}, "on_each_pair's_order": {"agree": 25, "disagree": 3}, "mean_difference": -1.31, "mean_absolute_difference_as_percent_of_the_mean_size": 65.5, "mean_absolute_difference_in_changes_between_members_as_percent_of_their_mean_size": 31.1}, "rev-vdW-DF2 against r²SCAN": {"on_each_member's_sign": {"agree": 7, "disagree": 0, "too_close_to_tell": 1}, "on_each_pair's_order": {"agree": 27, "disagree": 1}, "mean_difference": 0.824, "mean_absolute_difference_as_percent_of_the_mean_size": 41.2, "mean_absolute_difference_in_changes_between_members_as_percent_of_their_mean_size": 21.8}}}, {"quantity": "its charge with the Fermi level in mid-gap", "methods_and_checks": ["Each member is one guest atom in a supercell at one k-point, corrected for the cell's size, and usually by a larger cell in r²SCAN, which in narrow gaps has four. With VASP its structures were searched for in PBEsol and relaxed in r²SCAN, with rVV10 where that is named. The hybrids HSE06 and DD-RSH-CAM, in our DFT code, start mainly from those and from each other's, and r²SCAN's levels are set against HSE06's band edges, so the three aren't independent. Spin–orbit coupling is left out. Where an element has several sites, members may be on different ones. A value that isn't settled is left out, and the members' own records have further doubts. On 104 measured levels r²SCAN was 14% of the gap off on average, which passed our mark. It missed on 3d metals on a site and in Ge. On 105 measured levels HSE06 was 13% of the gap off on average, which passed our mark. It missed on 3d metals on a site, on interstitials and in Ge. On 98 measured levels DD-RSH-CAM was 16% of the gap off on average, which passed our mark. It missed on 3d metals on a site, on interstitials, in Ge, on single acceptors, on interstitial hydrogen and on 3d metals. The tests of the method as it's run here weren't blind: the calculation, and our rules for which values count, were refined after results on those cases had been seen, though nothing was fitted to them. In earlier blind tests against measurement, all three passed our mark on hydrogen and missed it on single donors, and r²SCAN passed it on 3d metals and missed it on single acceptors. In the tallies, a charge of 0 or two equal charges count as too close to tell."], "members": [{"member": "H", "r²SCAN": 3.0, "HSE06": 3.0, "DD-RSH-CAM": 3.0}, {"member": "B", "note": "It has no larger supercell.", "r²SCAN": 5.0, "HSE06": 5.0, "DD-RSH-CAM": 5.0}, {"member": "C", "r²SCAN": 6.0, "HSE06": 6.0, "DD-RSH-CAM": 6.0}, {"member": "F", "r²SCAN": 1.0, "HSE06": 1.0, "DD-RSH-CAM": 1.0}, {"member": "Si", "r²SCAN": 6.0, "HSE06": 6.0, "DD-RSH-CAM": 6.0}, {"member": "P", "r²SCAN": 7.0, "HSE06": 7.0, "DD-RSH-CAM": 7.0}, {"member": "Cl", "r²SCAN": 1.0, "HSE06": 1.0}, {"member": "As", "r²SCAN": 5.0, "HSE06": 5.0, "DD-RSH-CAM": 5.0}], "agreement": {"all methods": {"on_each_member's_sign": {"agree": 8, "disagree": 0}, "on_each_pair's_order": {"agree": 25, "disagree": 0, "too_close_to_tell": 3}}, "HSE06 against r²SCAN": {"on_each_member's_sign": {"agree": 8, "disagree": 0}, "on_each_pair's_order": {"agree": 25, "disagree": 0, "too_close_to_tell": 3}, "mean_difference": 0.0, "mean_absolute_difference_as_percent_of_the_mean_size": 0.0, "mean_absolute_difference_in_changes_between_members_as_percent_of_their_mean_size": 0.0}, "DD-RSH-CAM against r²SCAN": {"on_each_member's_sign": {"agree": 7, "disagree": 0}, "on_each_pair's_order": {"agree": 19, "disagree": 0, "too_close_to_tell": 2}, "mean_difference": 0.0, "mean_absolute_difference_as_percent_of_the_mean_size": 0.0, "mean_absolute_difference_in_changes_between_members_as_percent_of_their_mean_size": 0.0}}}, {"quantity": "the distance from the guest to its nearest atom at that charge, in Å", "methods_and_checks": ["It is VASP's, in the first supercell, after a search in PBEsol, and wasn't checked against measurement. Each functional relaxes from the last one's structure, and stops once it's predicted to gain under 8 meV more (16 in r²SCAN, after its first step), so distances may be a few hundredths of an Å off its own minimum, or still the last one's."], "members": [{"member": "H"}, {"member": "B", "note": "It has no larger supercell."}, {"member": "C"}, {"member": "F", "r²SCAN": 2.45}, {"member": "Si"}, {"member": "P"}, {"member": "Cl", "r²SCAN": 2.6}, {"member": "As"}]}]}